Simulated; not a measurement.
{"formula": "Bi12GeO20", "space_group": "I23", "property": "a U for most anions' p and metals' d shells, and the gap", "method": {"name": "ACBN0, starting from the crystal as relaxed in r²SCAN", "program": "Octopus 16.4; Quantum ESPRESSO 7.5", "run_in": "PBEsol+U by ACBN0", "as_run": ["Octopus calculated a U, less its J, for each shell below, from its own orbitals and occupations by ACBN0, self-consistently in PBEsol, without spin or spin–orbit coupling and with no atom moved."], "by_quantity": ["band gap: PBEsol with ACBN0's U's"], "in_general": "ACBN0 gives most anions' p shells and most metals' filled or filling d shells a U, from their Hartree–Fock energy, self-consistently in PBEsol without spin–orbit coupling. Its orbitals aren't orthogonalised, which can change gaps by 1 eV. A magnet starts from its ground state's order, and its orbitals' states aren't searched. On 67 crystals, four magnetic, our tests missed measured gaps by 0.5 eV on average, and by up to 2.4. Octopus calculates the U's and the bands, and Quantum ESPRESSO checks the gap with the same U's. Our own scripts read the gaps from them."}, "notes": ["Octopus calculated a U, less its J, for each shell below, from its own orbitals and occupations by ACBN0, self-consistently in PBEsol, without spin or spin–orbit coupling and with no atom moved.", "The band edges were sought on the k-mesh, and at the ground state's own edges and nearest valleys."], "values": {"band_gap_by_ACBN0_in_eV": 3.57, "mean_U_of_the_most_electronegative_anion's_p_shell_by_ACBN0_in_eV": 7.1}, "structure": {"cell": {"a": 10.191}, "sites": [["Bi", "24f", 0.0165, 0.1762, 0.6813], ["Ge", "2a", 0, 0, 0], ["O", "8c", 0.1003, 0.1003, 0.1003], ["O", "8c", 0.3049, 0.3049, 0.3049], ["O", "24f", 0.0127, 0.3663, 0.2515]], "relaxed_in": "r²SCAN", "starting_structure": "a measured one from the Crystallography Open Database"}, "notes_on_the_results": {"notes": ["Hubbard U: Bi 5d 15.48, Ge 3d 20.56, O1 2p 7.31, O2 2p 7.05 and O3 2p 7.06 eV. No other shell gets one. A state counts towards a U by its share on that shell, so the U is smaller, often by half, where the shell's band mixes with another.", "Band gap: those U's give 3.57 eV (Quantum ESPRESSO, which checks it, gives 3.56 eV). It is indirect, and the least direct one is 3.97 eV. In plain PBEsol, on the same structure, the gap is 2.41 eV."]}, "run_times": {"this_calculation": ["Octopus, PBEsol ACBN0 self-consistent DFT+U ground state with a second run without U (33 atoms, 2×2×2 k-mesh, 52×52×52 real-space grid): 3.4 h on 32 vCPUs (AMD EPYC)."]}}